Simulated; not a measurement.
{"formula": "V2Mo3Cr", "space_group": "Cmmm", "property": "relaxed structure and formation energy", "method": {"name": "r²SCAN", "program": "dft", "known_error": "On alloys and other crystals with few anions or none in our tests, it missed measured formation enthalpies by 0.05 eV per atom and volumes by 1.5% on average. Its competing phases and elements may have used any of our builds. Put on one zero, their energies agreed within 0.13 meV per atom in nine of ten, but about one magnetic run in fifty ended in another state."}, "notes": ["A learned potential took the relaxation's first steps, and DFT finished it. No distortion of lower symmetry was looked for, except any that an order of spins or orbitals brings, so the crystal may be unstable against one.", "The hull is built from a list of measured and predicted phases of these elements, in the same method. Most of those were relaxed by a learned potential and then loosely by DFT, which in a few left the potential's cell as it was.", "In our tests the cohesive energies of 22 transition metals missed by 0.4 eV per atom on average, and a compound carries its elements' errors in proportion.", "The states at the Fermi level are averaged over about 0.1 eV.", "A label such as V1 counts that element's sites, in the structure's order.", "The formation energy is relative to bcc V, bcc Mo and antiferromagnetic bcc Cr.", "Our list of phases has no other structure of this formula, so none was compared.", "r²SCAN puts the magnetic metals Cr, Fe and Co too low in energy beside many of their compounds, so one that has been made can seem unstable, most of all where that element is among its competing phases. In our tests, the formation energies of CoSb, Co₂P, Zr₂Co, HfCo₂, FeGe, FeSi and Cr₃Si lay about 0.1 to 0.2 eV per atom above measured ones, but those of Pt's alloys with Cr or Fe (CrPt₃, FePt, FePt₃ and Fe₃Pt) lay about as far below."], "values": {"formation_energy_eV_per_atom": -0.04, "energy_above_hull_meV_per_atom": 74, "cohesive_energy_eV_per_atom": 4.99, "band_gap_eV": 0.0, "states_at_fermi_level_per_eV_per_atom": 0.52, "unenhanced_sommerfeld_coefficient_mJ_per_K2_per_mol_of_atoms": 1.22, "density_g_per_cm3": 8.7, "volume_Å3_per_atom": 14.05, "magnetic_order": "none", "dimensions_of_bonding": 3, "is_polar": false, "nearest_neighbours_Å": {"Mo–Cr": 2.61, "V–Mo": 2.63}, "neighbours": {"V1": "8 Mo (4 at 2.64 and 4 at 2.66 Å) and 6 V at 3.04 Å", "V2": "8 Mo at 2.63 Å, 4 Cr at 3.04 Å and 2 V at 3.04 Å", "V3": "8 Mo (2 at 2.63 and 6 at 2.64 Å), 4 V (2 at 3.03 and 2 at 3.04 Å) and 2 Cr at 3.04 Å", "Mo1": "2 Cr at 2.62 Å, 6 V (2 at 2.63 and 4 at 2.64 Å) and 6 Mo (1 at 3.01, 4 at 3.05 and 1 at 3.07 Å)", "Mo2": "3 Cr (1 at 2.61 and 2 at 2.62 Å), 5 V (2 at 2.63, 2 at 2.64 and 1 at 2.66 Å) and 6 Mo at 3.00 to 3.08 Å", "Cr": "8 Mo (2 at 2.61 and 6 at 2.62 Å), 4 V at 3.04 Å and 2 Cr at 3.04 Å"}, "lowest_mixture_of_other_formulas": [{"formula": "V2Mo3", "space_group": "R-3m", "share_of_atoms": 0.833, "formation_energy_eV_per_atom": -0.137, "structure_is_from": "Alexandria"}, {"formula": "Cr", "share_of_atoms": 0.167}], "energy_above_that_mixture_meV_per_atom": 74}, "structure": {"cell": {"a": 4.299, "b": 12.893, "c": 6.082}, "sites": [["V", "2a", 0, 0, 0], ["V", "2d", 0, 0, 0.5], ["V", "4i", 0, 0.3329, 0], ["Mo", "4l", 0, 0.5, 0.2523], ["Mo", "8n", 0, 0.1678, 0.2533], ["Cr", "4j", 0, 0.3334, 0.5]], "relaxed_in": "r²SCAN", "before_relaxation": {"source": "a calculated one from the Alexandria database", "space_group": "Cmmm", "cell": {"a": 4.319, "b": 12.966, "c": 6.113}, "sites": [["V", "2a", 0, 0, 0], ["V", "2d", 0, 0, 0.5], ["V", "4i", 0, 0.333, 0], ["Mo", "4l", 0, 0.5, 0.2521], ["Mo", "8n", 0, 0.1677, 0.2529], ["Cr", "4j", 0, 0.3334, 0.5]]}}, "notes_on_the_results": {"notes": ["No lower state came from starting with parallel or opposed spins."]}, "run_times": {"relaxation_and_ground_state": ["The learned potential PET-OMat, first guess at the structure, which DFT may not use (12 atoms): 8 s on 4 vCPUs (Intel Xeon).", "r²SCAN single point, 6 runs (12 atoms): from 8 s (192 k-points, light settings) to 24 s (192 k-points, spin-polarised, light settings) on 4 vCPUs (AMD EPYC), summing to 1.7 min.", "r²SCAN single point, 10 runs: from 9 s (12 atoms, 540 k-points) to 39 s (24 atoms, 96 k-points, spin-polarised, light settings) on 16 vCPUs, summing to 4.0 min.", "r²SCAN relaxation, 3 runs: from 10 s (12 atoms, 216 k-points, 5 steps) to 71 s (24 atoms, 96 k-points, spin-polarised, 7 steps) on 16 vCPUs, summing to 2.1 min.", "r²SCAN single point, 4 runs (12 atoms, spin-polarised, light settings): from 49 s to 3.9 min (both of those: 162 k-points) on 4 vCPUs (AMD EPYC), summing to 6.4 min.", "r²SCAN single point (24 atoms, 81 k-points, spin-polarised, light settings): 56 s on 16 vCPUs (AMD EPYC).", "r²SCAN single point with band energies (12 atoms, 270 k-points, bands at 238 k-points): 15 s on 16 vCPUs (AMD EPYC).", "Together these used 2.5 vCPU-hours."]}}